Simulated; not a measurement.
{"material": "amorphous Si₆₈Al₁₈Ca₁₄ oxynitride with 25% N", "nominal_atomic_percent": {"Al": 6.99, "Ca": 5.44, "N": 15.28, "O": 45.85, "Si": 26.42}, "how_its_cells_were_made": "The learned potential PET-MAD-S 1.6 cooled 6 melts of about 99 atoms (starting temperature 3600 to 4400 K) at 79 to 96 K/ps, with its pressure corrected to DFT's, to 45% of their starting temperature, and then to 300 K in a few ps. VASP, in r²SCAN+rVV10 without spin, then relaxed each glass's atoms and volume at 0 K. Springs kept the hot anions from pairing. So fast a quench leaves more disorder than a real glass has, and the composition may really crystallise or unmix.", "cell": "Number 5 of 6. One cell's values scatter about the glass's.", "atoms_in_the_cell": {"Al": 7, "Ca": 6, "N": 15, "O": 46, "Si": 26}, "structure": {"method": "A learned potential's quench, last relaxed in r²SCAN+rVV10 by our DFT code.", "cubic_cell_side_angstrom": 10.667, "positions_angstrom": {"Al": [[5.13, 3.57, 2.88], [2.27, 0.69, 9.4], [4.73, 2.48, 8.21], [8.59, 2.69, 7.97], [2.73, 2.04, 1.87], [4.94, 6.78, 5.85], [9.31, 8.32, 9.68]], "Ca": [[1.41, 9.99, 1.14], [6.84, 10.3, 9.36], [10.49, 1.64, 5.39], [2.79, 9.83, 4.01], [2.24, 4.13, 4.64], [7.62, 3.7, 0.36]], "N": [[4.54, 4.3, 8.1], [3.06, 1.06, 0.29], [4.07, 0.43, 5.73], [0.44, 0.95, 9.64], [2.35, 9.52, 8.89], [3.24, 5.36, 10.57], [10.42, 6.62, 2.3], [8.81, 7.09, 0.39], [6.53, 1.05, 4.33], [7.54, 6.06, 2.64], [10.21, 9.4, 8.2], [3.88, 6.94, 8.37], [4.85, 5.26, 2.15], [6.89, 3.48, 3.28], [4.46, 8.09, 10.43]], "O": [[1.77, 6.94, 4.42], [5.95, 5.72, 9.8], [8.94, 6.04, 7.22], [8.9, 9.93, 10.33], [9.05, 1.72, 3.33], [5.78, 7.96, 2.05], [0.15, 2.32, 1.28], [4.37, 2.91, 4.35], [5.59, 6.49, 4.34], [7.27, 1.67, 1.4], [1.96, 2.33, 5.93], [5.59, 2.24, 6.7], [8.53, 1.03, 8.63], [4.6, 8.49, 5.83], [6.33, 6.2, 7.14], [1.05, 8.87, 2.95], [0.42, 8.08, 10.52], [9.83, 3.55, 7.0], [4.86, 9.59, 8.16], [3.52, 9.33, 2.05], [0.42, 5.53, 5.91], [1.91, 5.1, 8.19], [3.19, 1.49, 8.07], [1.45, 7.88, 6.9], [7.83, 8.05, 8.51], [2.37, 6.55, 2.07], [0.46, 5.46, 10.48], [7.68, 7.89, 5.75], [2.03, 0.96, 2.98], [8.77, 10.2, 5.09], [2.63, 3.85, 2.18], [5.48, 10.37, 0.65], [8.75, 4.85, 4.85], [4.67, 2.22, 1.77], [0.37, 3.22, 3.88], [6.59, 10.31, 6.6], [9.18, 4.08, 2.23], [8.52, 8.44, 3.16], [10.16, 7.95, 5.19], [1.52, 3.27, 9.97], [5.44, 1.78, 9.72], [9.43, 3.15, 9.73], [7.24, 3.85, 8.43], [8.32, 1.76, 6.3], [3.53, 5.7, 6.04], [1.51, 10.53, 6.58]], "Si": [[6.08, 4.96, 8.33], [4.45, 6.44, 9.95], [5.02, 9.86, 6.54], [7.77, 7.16, 7.19], [2.66, 1.07, 6.53], [7.57, 0.54, 5.61], [3.75, 8.58, 8.92], [3.25, 5.26, 1.61], [5.17, 1.77, 5.21], [10.5, 6.75, 0.56], [7.4, 1.86, 2.99], [10.12, 2.82, 2.67], [8.74, 7.16, 2.11], [3.38, 5.47, 7.63], [4.75, 1.2, 0.44], [5.89, 6.49, 2.78], [9.61, 4.92, 6.23], [1.78, 4.85, 9.79], [1.13, 9.28, 7.71], [0.77, 7.1, 5.68], [8.77, 8.61, 4.75], [8.08, 4.64, 3.37], [0.12, 2.49, 10.3], [9.74, 0.06, 9.16], [4.78, 8.94, 1.21], [1.19, 7.29, 2.92]]}}, "density": {"method": "The volume that VASP's r²SCAN+rVV10 gave after the learned potential's quench.", "known_error": "It was 4% from the measured density (root mean square) in 45 oxide glasses and dense films.", "g_per_cm3": 2.88}, "thermal_conductivity": {"method": "Calculated by the harmonic theory of Allen and Feldman, in r²SCAN+rVV10 without spin, by our plane-wave PAW DFT code. That relaxed the cell's atoms again at its volume, to 0.003 eV/Å, and found its force constants by perturbation theory, at 500 eV and Γ. They were interpolated to 4×4×4 wavevectors, with the long-ranged forces of the Born charges. A mode's diffusivity sums its couplings to the others by the heat flux, and we gave that sum's delta function a Gaussian's standard deviation of 1.5 meV, which is four spacings of the lower half of the modes. The modes have Bose–Einstein statistics, and the structure is frozen at every temperature. Anharmonicity, the long free paths of sound waves, any electrons' heat and a film's interfaces are left out.", "known_error": "It usually reads low, and it failed its check on films. For about 55 bulk oxide glasses at room temperature, it gave a median 0.8 of the measured value, and 0.65 to 1.1 for eight in ten. About a quarter of those were measured as diffusivities, which we multiplied by our own heat capacities. For 19 oxide and nitride films the median was 0.8 too, but that range was 0.5 to 1.6, and it predicted the changes between one laboratory's films no better than assuming none. In–Zn and In–Ga–Zn oxides read 0.45 to 0.75, and no oxide of Hf or Zr could be checked. Other temperatures are nearly unchecked, and the cold values can be much lower still, as Si₃N₄'s was at 100 K.", "at_300_k_w_per_m_k": 1.07, "along_x_y_and_z_at_300_k_w_per_m_k": [0.999, 1.14, 1.07], "by_temperature_w_per_m_k": {"100 K": 0.468, "150 K": 0.698, "200 K": 0.863, "250 K": 0.983, "300 K": 1.07, "400 K": 1.19, "500 K": 1.26, "600 K": 1.31}}, "dielectric_response": {"method": "Perturbation theory in r²SCAN+rVV10 by our DFT code, on a shifted 2×2×2 mesh, with the ions' part from the harmonic modes at Γ. One soft mode can dominate that part in a cell.", "known_error": "These weren't themselves checked against measurements. In 356 oxide cells both constants were a median 2% above those of a method in VASP, whose static constant erred by about 25% against measured oxides. That one was 1.6 to 1.8 times too high for five of nine films with much La or Zr, and only 0.4 to 0.6 of the four highest measured constants, those of Nb₂O₅, SrTa₂O₆, LaLuO₃ and a bismuth borate.", "electronic_dielectric_constant": 2.91, "static_dielectric_constant": 7.55, "mean_born_charges_e": {"Al": 2.81, "Ca": 2.44, "N": -2.14, "O": -1.83, "Si": 3.15}}, "run_times": ["r²SCAN+rVV10 relaxation, perturbation theory with a field and Allen–Feldman sums in our DFT code (100 atoms): 385 s on 16 vCPUs (AMD EPYC)."]}